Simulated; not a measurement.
{"formula": "C10H16N4O8P2", "space_group": "P-1", "property": "Bader charges", "method": {"name": "r²SCAN+rVV10, with Bader's analysis of the density", "program": "our DFT code", "known_error": "In our tests on over 100 crystals, our DFT code's and VASP's mean charges of an element differed by 0.01 e in the median, and by about 0.3 e at most, in perchlorates, where our DFT code's match a calculation with all the electrons."}, "notes": ["Sites are numbered by element in the order of the structure's list, and are given only where an element's atoms differ by 0.05 e or more.", "A Bader charge is not an oxidation state: in a salt it's usually smaller, and in an alloy it also counts how the atoms share the space.", "Our own script averages the atoms' charges, and gives any maximum of the density on a bond between two like atoms of a non-metal or metalloid to those atoms.", "The remaining notes are on the crystal's structure and ground state.", "In a crystal of molecules, the gap in r²SCAN+rVV10 was typically 35 to 45% narrower than by G₀W₀ in our tests."], "values": {"mean_charges_e": {"C": 0.31, "H": 0.41, "P": 3.87, "O": -1.51, "N": -1.3}, "charges_of_unlike_sites_e": {"C1": 0.57, "C2": 0.0, "C3": 0.02, "C4": 0.49, "C5": 0.6, "C6": 0.0, "C7": -0.01, "C8": 0.29, "C9": 0.58, "C10": 0.51, "H1": 0.11, "H2": 0.67, "H3": 0.1, "H4": 0.11, "H5": 0.13, "H6": 0.66, "H7": 0.53, "H8": 0.14, "H9": 0.5, "H10": 0.53, "H11": 0.17, "H12": 0.47, "H13": 0.55, "H14": 0.67, "H15": 0.67, "H16": 0.51, "O1": -1.54, "O2": -1.49, "O3": -1.47, "O4": -1.54, "O5": -1.48, "O6": -1.54, "O7": -1.54, "O8": -1.49, "N1": -1.29, "N2": -1.36, "N3": -1.23, "N4": -1.32}, "mean_basin_volumes_Å3": {"C": 9.6, "H": 3.3, "P": 2.9, "O": 17.6, "N": 14.8}}, "structure": {"cell": {"a": 8.599, "b": 8.517, "c": 10.225, "alpha": 73.33, "beta": 84.77, "gamma": 85.35}, "sites": [["C", "2i", 0, 0.3, 0.2995], ["C", "2i", 0.0915, 0.5739, 0.6639], ["C", "2i", 0.094, 0.1736, 0.5361], ["C", "2i", 0.1013, 0.1883, 0.3965], ["C", "2i", 0.1033, 0.636, 0.91], ["C", "2i", 0.1926, 0.4774, 0.7555], ["C", "2i", 0.1895, 0.0592, 0.6204], ["C", "2i", 0.2004, 0.5115, 0.8793], ["C", "2i", 0.2966, 0.9539, 0.5683], ["C", "2i", 0.3007, 0.9735, 0.427], ["H", "2i", 0.0105, 0.2509, 0.5787], ["H", "2i", 0.0411, 0.1187, 0.9097], ["H", "2i", 0.0856, 0.5521, 0.5655], ["H", "2i", 0.1071, 0.6639, 1.0069], ["H", "2i", 0.1832, 0.0489, 0.7287], ["H", "2i", 0.182, 0.7155, 0.2437], ["H", "2i", 0.2169, 0.0972, 0.2466], ["H", "2i", 0.2658, 0.3789, 0.7313], ["H", "2i", 0.2949, 0.2967, 0.0097], ["H", "2i", 0.3256, 0.4661, 0.055], ["H", "2i", 0.3776, 0.9005, 0.3746], ["H", "2i", 0.3808, 0.8319, 0.7512], ["H", "2i", 0.4266, 0.4297, 0.9154], ["H", "2i", 0.4735, 0.9145, 0.9265], ["H", "2i", 0.4633, 0.3562, 0.5733], ["H", "2i", 0.4666, 0.7618, 0.615], ["P", "2i", 0.2478, 0.986, 0.0226], ["P", "2i", 0.3778, 0.5444, 0.3184], ["O", "2i", 0.1331, 0.87, 0.1146], ["O", "2i", 0.1576, 0.125, 0.9155], ["O", "2i", 0.205, 0.6229, 0.3265], ["O", "2i", 0.3459, 0.0704, 0.0954], ["O", "2i", 0.3593, 0.8892, 0.9373], ["O", "2i", 0.3902, 0.3911, 0.4363], ["O", "2i", 0.4156, 0.5214, 0.1772], ["O", "2i", 0.4884, 0.6765, 0.3348], ["N", "2i", 0.0033, 0.7281, 0.8229], ["N", "2i", 0.2054, 0.0867, 0.3499], ["N", "2i", 0.315, 0.4203, 0.9718], ["N", "2i", 0.3899, 0.8408, 0.6502]], "relaxed_in": "r²SCAN+rVV10", "starting_structure": "a measured one from the Crystallography Open Database"}, "ground_state": {"method": "r²SCAN+rVV10", "program": "our DFT code", "energy_above_hull_meV_per_atom": 142, "magnetic_order": "none"}, "run_times": {"this_property": ["Our DFT code, r²SCAN+rVV10 single point with Bader charges (80 atoms, 72 k-points): 74 s on 16 vCPUs (Intel Xeon)."]}}